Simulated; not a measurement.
{"step": "SiH2I* → SiH2* + I*", "face": "tetragonal MoSi₂(112)", "about": "Part of a network of reactions for the thermal atomic layer deposition of MoSi2 on itself. The slab was cut from the crystal at rev-vdW-DF2's lattice (a = 3.215, c = 7.867 Å), and is 8.3 Å thick, with its lowest 57% of atoms held and Si outermost. In rev-vdW-DF2 it had the lowest surface energy of 19 endings of 9 low-index faces that aren't polar, each in its smallest cell, at chemical potentials midway between those of the film's equilibria with its two neighbouring solids. In rev-vdW-DF2's tests of this slab with Cl, CO and an adatom, a finer k-mesh than the energies' moved an energy of adsorption by up to 0.02 eV (1.8%), a wider cell (where the site was the same) by 0.03 eV (2.3%), and more held layers by 0.09 eV (7.4%), where the percentages are of those energies' mean size. Its outer atoms shift off their symmetric places, in patterns that lie within 0.02 eV a cell of one another. The film is taken to be this form of the crystal, though it may grow in another, or be amorphous.", "method": "Plane-wave PAW DFT in our DFT code. rev-vdW-DF2 made the structures and vibrations, from starts that learned potentials proposed, and r²SCAN+rVV10, optB88-vdW and RPBE are single points on those structures. optB88-vdW is close kin to rev-vdW-DF2, so their agreement shows little, and RPBE has no dispersion, so it binds large fragments too weakly. A star marks what is adsorbed. Each fragment is alone in its cell on a clean face, where a film that grows is crowded and rough. Energies are electronic, with no zero-point energy unless they say so. The slab is Mo24Si60, with its lowest 48 atoms held, in a cell of 1.24 nm² by 25 Å, with a dipole correction. Its k-mesh is 2×2 shifted for structures and 3×3 for energies, which are extrapolated from a Gaussian smearing of 0.2 eV. Each energy had a search for lower electronic states. rev-vdW-DF2's also tested for a magnet, and the other methods have spin only where it found one. Wavenumbers are with the slab held still, so by the reduced mass the stretch of a bond to one of its atoms is too low, by up to about half where that atom is much the lighter. Reactants and products are each at their lowest found, and apart, from runs that aren't among those timed here. Atoms count as bonded within 1.22 times the sum of their covalent radii plus 0.1 Å, and hollows of different stacking aren't told apart.", "search": "The learned potential PET-MAD began 18 scans and 40 guesses with the bonds half made, and refined the lowest, which it also tried at 24 other places. Another learned potential climbed from 32 copies of the lowest tops. DFT tried 3 of the lowest paths, and a lower one may exist. Moves between sites and conformers are taken to be faster than the step. One calculator jumped between all these structures, which is the likely cause of any warning on its trajectory's energy.", "known_errors": ["Against 15 barriers of small molecules on Ru, Rh, Ir and NiAl, derived from measurements (three are those of functionals that match molecular beams, one of them RPBE), the mean absolute error was 0.41 eV (46% of the mean size) in rev-vdW-DF2, 0.50 (55%) in r²SCAN+rVV10, 0.35 (39%) in optB88-vdW and 0.16 (18%) in RPBE. On average rev-vdW-DF2 put the 7 from the gas 0.56 eV (77%) too low, the 5 splittings on the surface 0.29 eV (31%) too low and the 3 recombinations 0.28 eV (22%) too high. In rev-vdW-DF2, 29 differences between them of over 0.2 eV (0.87 on average) were 58% off, and 86% had the right sign. So rev-vdW-DF2 missed our pass mark (0.2 eV and 25%, with differences under 50% off and 85% right in sign). RPBE met it. Trends between faces are barely tested. No measured case had a halogen, a precursor or a large ligand, or was on Mo or a silicide.", "A random 162 steps were searched again on PET-MAD alone, about three times as hard and from another seed. In rev-vdW-DF2 its top was over 0.1 eV lower (about 14% of a typical barrier) in 24, and that much higher in 11. Only 10 of the lower ones were converged saddles that lead to the products, and those were at most 0.5 eV lower.", "As a test of the program alone, VASP made r²SCAN+rVV10 single points on the same structures for 1099 steps of smaller fragments without spin. Its barriers differed from our DFT code's by a mean 0.004 eV (0.6% of their mean size), and by at most 0.03."], "outcome": "The top is a saddle that was converged on DFT's forces, with a negative curvature along its mode. DFT relaxations from its two sides gave the structures before and after it. Those could stop at 0.05 eV/Å, so either may be a shelf and no true minimum.", "top_above_the_reactants_eV": {"r²SCAN+rVV10": 0.43, "optB88-vdW": 0.4, "RPBE": 0.4}, "reaction_energy_eV": {"rev-vdW-DF2": -0.49, "r²SCAN+rVV10": -0.57, "optB88-vdW": -0.42, "RPBE": -0.4, "range": "0.17 eV, 36% of their mean size (0.15 eV without RPBE)", "signs": "agree"}, "rates": {"about": "By transition-state theory, at kT/h over the highest in free energy of the top and the two sides, with no tunnelling, diffusion or count of equivalent paths. Where two fragments meet, a constant is per site, and is to be multiplied by both coverages. The adsorbate's atoms vibrate harmonically on a rigid slab, with imaginary modes and those under 50 cm⁻¹ raised to that, which understates the entropy of what is loosely bound.", "°C": [200, 300, 400], "forward": {"rev-vdW-DF2_zero_point_change_to_the_top_eV": -0.02, "rev-vdW-DF2_prefactor_over_the_top_at_300_°C_per_s": "1.4e+12", "log10_rate_constant_per_s": {"rev-vdW-DF2": [8.5, 9.2, 9.6], "r²SCAN+rVV10": [7.8, 8.6, 9.2], "optB88-vdW": [8.1, 8.8, 9.3], "RPBE": [8.1, 8.8, 9.3], "range": [0.7, 0.6, 0.4], "range_without_RPBE": [0.7, 0.6, 0.4]}}, "backward": {"rev-vdW-DF2_zero_point_change_to_the_top_eV": -0.01, "rev-vdW-DF2_prefactor_over_the_top_at_300_°C_per_s": "2.3e+12", "log10_rate_constant_per_s": {"rev-vdW-DF2": [3.4, 5.0, 6.1], "r²SCAN+rVV10": [1.8, 3.7, 5.0], "optB88-vdW": [3.7, 5.2, 6.3], "RPBE": [3.9, 5.4, 6.4], "range": [2.1, 1.7, 1.4], "range_without_RPBE": [1.9, 1.5, 1.3]}}}, "in_rev-vdW-DF2": {"apart": {"SiH2I*": "Si to 1 Si", "I*": "I to 1 Si", "SiH2*": "Si to 1 Mo and 1 Si"}, "along_the_path": {"before": {"eV_against_the_top_on_the_structures_mesh": -0.37, "parting_Si1–I4_Å": 2.49, "bonded": "Si to 1 Si"}, "top": {"eV_against_the_top_on_the_structures_mesh": 0.0, "parting_Si1–I4_Å": 2.84, "bonded": "Si to 2 Si; I to 1 Si"}, "after": {"eV_against_the_top_on_the_structures_mesh": -0.64, "parting_Si1–I4_Å": 3.9, "bonded": "Si to 2 Si; I to 1 Si"}}, "at_the_top": {"bonds_to_the_slab_Å": {"Si1–Si(s)": [2.34, 2.9], "I4–Si(s)": [2.7]}, "own_bonds_Å": {"Si1–H2": 1.5, "Si1–H3": 1.5, "Si1–I4": 2.84}, "bader_charge_e": -0.21, "bader_charges_e": {"Si1": 1.42, "H2": -0.64, "H3": -0.63}, "work_function_eV": {"clean": 4.58, "with_it": 4.55}, "largest_move_of_a_slab_atom_Å": 0.18, "wavenumbers_cm-1": "26i 32 75 95 154 251 373 582 670 860 2085 2129", "structure_Å": "Si1 0.00 0.00 2.12; H2 0.50 0.84 3.26; H3 -1.04 -0.96 2.62; I4 2.20 -1.71 2.65; Si(s) -0.05 -1.30 -0.46; Si(s) -0.64 1.12 0.17; Si(s) 2.63 -2.17 0.03"}}, "run_times": ["a search for a fragment's poses with the learned potential PET-MAD (88 atoms): 178 s on 16 vCPUs (AMD EPYC).", "a search for a step's saddles with the learned potential PET-MAD (88 atoms): 1,073 s on 16 vCPUs (AMD EPYC).", "rev-vdW-DF2 search for a saddle and its ends in our DFT code, with the learned potential PET-MAD choosing the steps, 2 runs (88 atoms): 313 to 792 s each on 16 vCPUs (AMD EPYC).", "rev-vdW-DF2 relaxation of a slab in our DFT code (84 atoms): 23 s on 16 vCPUs (AMD EPYC).", "rev-vdW-DF2 single point on a slab in our DFT code, with a search for lower electronic states, 3 runs (84 to 88 atoms): 16 to 320 s each on 16 vCPUs (AMD EPYC).", "r²SCAN+rVV10 single point on a slab in our DFT code, with a search for lower electronic states, 2 runs (84 to 88 atoms): 92 to 107 s each on 16 vCPUs (AMD EPYC).", "optB88-vdW single point on a slab in our DFT code, with a search for lower electronic states, 2 runs (84 to 88 atoms): 29 to 60 s each on 16 vCPUs (AMD EPYC).", "RPBE single point on a slab in our DFT code, with a search for lower electronic states, 2 runs (84 to 88 atoms): 41 to 45 s each on 16 vCPUs (AMD EPYC).", "searches for saddles and their ends with a learned potential, and not DFT (88 atoms): 20 s on one shared H100.", "rev-vdW-DF2 force constants of an adsorbate by finite differences in our DFT code (88 atoms): 408 s on 16 vCPUs (AMD EPYC)."]}